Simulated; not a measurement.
{"material": "amorphous SiO₂/largely crystalline HfO₂ with an oxide layer of 75% C and 25% Al", "family": "dipole layers between amorphous silica and largely crystalline hafnia", "design": {"dopant": "C", "codopant": "Al", "share": 25}, "added_cations_1e14_per_cm2": {"Al": 1.81, "C": 5.44}, "method": "Learned potentials made this structure. NEP89 quenched the two films, and PET-MAD relaxed them, and then, with every mass set to 25 u, melted the middle of the stack at 5000 K, held it at 3200 K for 4.5 ps, cooled it to 1400 K in 9 ps and then to 100 K, and relaxed it. r²SCAN at 500 eV (PAW, Γ point, dipole correction) then relaxed it for up to 12 steps, towards 0.12 eV/Å. Atoms tagged 0 stayed where the potentials put them, and those tagged 2 moved as one body. The undoped stacks' and crystalline oxides' values were calculated beforehand in the DFT code, with the same PAW files. A threshold shift is the vacuum step of a blank, which is the same stack with a layer of HfO₂, less this stack's. In trials with C alone, no chain of bonds joined the silica to the hafnia in 12 of 16 cells. The shift of such a cell is that of two separate faces with the oxide between them, and not of a bonded gate stack. About half of the carbon was free CO₂.", "check_against_measurements": "This method missed its check: for six elements, differences between mean shifts were 0.32 V off, where 0.25 was allowed and predicting no change gives 0.44. That supports a large change's direction, and not its size. The other quantities are unchecked. Measured with Al alone, in other stacks: +40 mV for each 10¹⁴/cm² (Suarez-Segovia et al., IEEE Electron Device Letters), and +0.12 V for 0.56 nm of its oxide (Zheng et al., IEEE Transactions on Electron Devices, 2022). No measured shift was compared for C.", "limits": "There is no silicon channel, gate metal or fixed charge, and the layer was put at the interface by hand. The potentials have no explicit long-range electrostatics. PET-MAD's energies favour large dipoles more than r²SCAN's do, so it probably exaggerates differences between layers. The slab's free faces can set its gap. The melt's height is fixed by an assumed volume for each oxide, which the added thickness mostly repeats.", "note": "This is one small glass. Its step scatters from glass to glass by 0.6 to 1.2 V, depending on the layer, so only the mean of many is a prediction. A state's shares are as the DFT code divides it among the atoms, and another division would give other shares.", "zero_of_the_shifts": "The blank only adds HfO₂ to HfO₂, which should shift nothing, yet its vacuum step lies 0.26 ± 0.05 V from that of the stack with no layer, for an unknown cause. So the zero of these shifts is unsure by about that much, and those from the blank were mostly more negative than the measured ones.", "threshold_shift_of_all_cells_V": {"mean": -0.354, "standard_error": 0.119, "cells": 121, "mean_from_the_stack_with_no_layer": -0.088}, "r2SCAN": {"vacuum_step_hafnia_less_silica_eV": -1.041, "slab_gap_eV": 3.865, "highest_filled_state_shares": {"Si": 0.01, "O": 0.96, "Hf": 0.0, "C": 0.03, "Al": 0.0}, "lowest_empty_state_shares": {"Si": 0.0, "O": 0.4, "Hf": 0.6, "C": 0.0, "Al": 0.0}, "threshold_shift_V": -0.653, "largest_force_left_eV_per_angstrom": 1.468, "dopants": {"Al": {"effective_coordination_number": 4.53, "oxygen_bond_angstrom": 1.819, "share_of_its_oxygens_on_Si": 0.11, "share_of_its_oxygens_on_Hf": 0.89}, "C": {"effective_coordination_number": 2.4, "oxygen_bond_angstrom": 1.218, "share_of_its_oxygens_on_Si": 0.2, "share_of_its_oxygens_on_Hf": 0.33}}, "Si_O_Si_bridges": 45, "oxygens_on_one_Si": 6, "O_O_bonds": 0}, "structure_from_the_learned_potentials": {"cell_angstrom": [10.5, 10.5, 30.0], "elements": "Si O O O O O Si O O O O O Si Si O Si O O O Si O O O Si O Si Si Si O O Si Si O Si Si Si O O O Si Si O Si O O Si O O O O O Si O Si O O O O Si O Si O Si O O O O O O O O O O O O O O O Hf Hf O O O O O Hf Hf Hf Hf O O O O O O O Hf O Hf Hf O Hf O Hf Hf O O O O O Hf O O O O O O Hf O O O Hf O O Hf Hf O Hf O O Hf O Hf Hf O Hf O O O O O O Hf Hf O O O C O O O O C O C C C O O O O C O O O Al Al", "tags": "11011111001111111000010010000111011000100000100000101010101000101110011111122212122121211121221121222221222111211212211212111112221221221112221111111111111111111111111", "positions_angstrom": [[10.34, 2.398, 11.765], [2.38, 2.571, 14.94], [5.498, 1.942, 7.907], [5.559, 8.021, 12.102], [8.86, 1.984, 12.299], [3.647, 7.797, 10.201], [2.519, 6.796, 9.593], [7.311, 8.676, 17.043], [8.62, 5.064, 6.807], [3.021, 6.167, 8.113], [3.636, 1.604, 12.706], [7.629, 3.656, 10.748], [4.97, 8.628, 10.742], [7.458, 2.804, 12.121], [4.297, 6.064, 13.437], [8.122, 5.425, 13.4], [6.134, 5.684, 11.335], [2.45, 4.68, 5.904], [6.457, 4.384, 8.136], [3.416, 8.642, 6.368], [3.221, 0.674, 7.547], [8.151, 5.871, 9.388], [1.993, 8.897, 7.164], [6.089, 3.212, 7.085], [9.472, 5.677, 14.407], [8.752, 9.887, 7.429], [2.376, 6.126, 6.598], [6.188, 8.374, 7.919], [5.011, 3.895, 6.081], [4.02, 1.841, 10.062], [1.425, 4.95, 12.025], [4.652, 1.262, 11.471], [9.232, 0.253, 6.13], [7.606, 5.286, 10.784], [1.628, 2.652, 16.406], [0.744, 7.982, 7.691], [3.233, 3.182, 7.9], [9.786, 8.64, 7.602], [1.131, 7.586, 9.223], [7.53, 5.58, 7.923], [8.826, 3.444, 6.708], [0.48, 1.343, 7.747], [0.002, 1.269, 6.188], [3.533, 9.895, 5.338], [2.053, 5.745, 10.773], [3.462, 3.5, 6.3], [7.404, 2.807, 6.237], [4.726, 8.61, 7.301], [8.807, 0.345, 8.748], [3.287, 2.171, 5.394], [1.824, 10.18, 10.46], [3.953, 1.818, 8.449], [0.994, 1.804, 12.744], [2.821, 0.724, 5.941], [2.485, 3.974, 12.727], [9.991, 2.781, 5.781], [6.112, 1.89, 11.944], [9.069, 2.975, 8.25], [5.606, 6.498, 12.721], [6.768, 6.92, 7.501], [9.789, 1.638, 8.808], [0.836, 6.633, 6.76], [2.392, 2.459, 13.312], [7.237, 9.408, 7.255], [4.728, 10.182, 11.16], [10.432, 1.821, 10.26], [0.15, 4.008, 11.657], [3.229, 7.18, 5.687], [1.272, 0.677, 5.427], [8.665, 5.8, 11.921], [7.547, 3.888, 13.38], [6.055, 8.575, 9.52], [3.535, 6.947, 19.02], [0.235, 1.798, 16.252], [9.033, 1.702, 21.019], [10.094, 5.306, 24.613], [2.037, 5.312, 24.652], [7.605, 3.564, 22.844], [0.553, 0.183, 17.373], [0.889, 0.057, 24.233], [4.786, 9.24, 14.832], [10.132, 3.556, 22.656], [2.038, 8.806, 24.652], [6.238, 5.213, 20.787], [4.839, 5.318, 24.594], [0.003, 0.057, 20.577], [3.47, 8.811, 23.118], [10.194, 3.587, 20.609], [4.86, 3.607, 20.5], [6.237, 8.733, 20.832], [4.84, 1.818, 24.596], [3.731, 8.764, 20.998], [10.131, 7.058, 22.656], [4.88, 7.063, 22.636], [3.284, 3.542, 19.161], [3.764, 5.736, 16.576], [8.722, 5.314, 23.14], [9.003, 5.403, 21.008], [8.722, 1.814, 23.14], [0.89, 7.059, 24.235], [7.607, 7.066, 22.845], [6.13, 0.066, 24.228], [4.839, 8.815, 24.592], [2.692, 8.852, 19.125], [0.891, 3.558, 24.235], [2.351, 0.058, 22.834], [4.879, 3.561, 22.639], [6.243, 1.98, 20.463], [9.017, 8.932, 20.861], [3.732, 5.313, 21.037], [6.132, 3.565, 24.227], [6.938, 6.432, 13.778], [0.958, 5.145, 20.107], [7.279, 5.316, 24.657], [6.372, 7.026, 19.01], [2.354, 3.561, 22.837], [10.094, 8.814, 24.612], [7.585, 8.629, 19.368], [2.322, 1.676, 17.539], [2.041, 1.807, 24.652], [3.709, 1.705, 20.869], [6.132, 7.066, 24.224], [1.017, 2.166, 20.331], [1.017, 8.625, 20.446], [4.963, 6.975, 20.546], [2.328, 5.277, 18.563], [9.518, 0.405, 18.812], [3.471, 1.811, 23.12], [7.282, 1.817, 24.662], [7.604, 0.067, 22.846], [7.607, 5.399, 19.331], [7.279, 8.817, 24.658], [3.47, 5.313, 23.12], [5.209, 0.051, 20.494], [2.351, 7.061, 22.833], [8.722, 8.817, 23.139], [8.901, 7.014, 19.012], [1.563, 4.151, 17.051], [1.583, 0.15, 19.274], [4.878, 0.064, 22.639], [10.099, 1.808, 24.609], [10.13, 0.054, 22.653], [10.4, 6.964, 20.322], [7.852, 1.685, 19.262], [7.472, 4.665, 17.19], [4.103, 10.245, 18.927], [8.754, 3.576, 19.217], [6.819, 3.69, 17.639], [5.961, 4.03, 18.607], [6.841, 10.46, 19.071], [2.822, 9.04, 13.617], [0.883, 6.045, 13.225], [1.031, 9.703, 11.158], [7.04, 2.453, 17.445], [0.176, 6.194, 14.298], [4.391, 4.971, 15.941], [3.811, 9.12, 14.217], [1.978, 9.07, 17.179], [0.963, 6.878, 18.261], [0.225, 9.234, 11.843], [5.028, 4.146, 15.46], [7.518, 9.427, 16.167], [10.021, 9.129, 16.71], [7.672, 10.178, 15.317], [0.652, 6.838, 15.272], [0.696, 7.856, 16.795], [2.542, 1.824, 19.373]]}, "structure_after_r2SCAN": {"cell_angstrom": [10.5, 10.5, 30.0], "elements": "Si O O O O O Si O O O O O Si Si O Si O O O Si O O O Si O Si Si Si O O Si Si O Si Si Si O O O Si Si O Si O O Si O O O O O Si O Si O O O O Si O Si O Si O O O O O O O O O O O O O O O Hf Hf O O O O O Hf Hf Hf Hf O O O O O O O Hf O Hf Hf O Hf O Hf Hf O O O O O Hf O O O O O O Hf O O O Hf O O Hf Hf O Hf O O Hf O Hf Hf O Hf O O O O O O Hf Hf O O O C O O O O C O C C C O O O O C O O O Al Al", "tags": "11011111001111111000010010000111011000100000100000101010101000101110011111122212122121211121221121222221222111211212211212111112221221221112221111111111111111111111111", "positions_angstrom": [[10.368, 2.204, 11.703], [2.463, 2.854, 14.559], [5.498, 1.942, 7.907], [5.464, 7.767, 12.144], [8.898, 1.756, 12.209], [3.633, 7.68, 10.243], [2.489, 6.78, 9.543], [7.66, 8.287, 16.062], [8.62, 5.064, 6.807], [3.021, 6.167, 8.113], [3.72, 1.443, 12.632], [7.643, 3.505, 10.707], [4.972, 8.468, 10.764], [7.516, 2.61, 12.066], [4.435, 5.978, 13.783], [8.207, 5.189, 13.402], [6.095, 5.434, 11.462], [2.45, 4.68, 5.904], [6.457, 4.384, 8.136], [3.416, 8.642, 6.368], [3.221, 0.674, 7.547], [8.073, 5.822, 9.43], [1.993, 8.897, 7.164], [6.089, 3.212, 7.085], [9.626, 5.414, 14.265], [8.752, 9.887, 7.429], [2.376, 6.126, 6.598], [6.188, 8.374, 7.919], [5.011, 3.895, 6.081], [4.05, 1.698, 10.045], [1.391, 4.734, 11.712], [4.726, 1.099, 11.42], [9.232, 0.253, 6.13], [7.575, 5.126, 10.793], [1.733, 2.538, 15.982], [0.744, 7.982, 7.691], [3.233, 3.182, 7.9], [9.786, 8.64, 7.602], [1.129, 7.623, 9.223], [7.53, 5.58, 7.923], [8.826, 3.444, 6.708], [0.48, 1.343, 7.747], [0.002, 1.269, 6.188], [3.533, 9.895, 5.338], [1.958, 5.613, 10.519], [3.462, 3.5, 6.3], [7.404, 2.807, 6.237], [4.726, 8.61, 7.301], [8.807, 0.345, 8.748], [3.287, 2.171, 5.394], [1.743, 9.817, 11.054], [3.953, 1.818, 8.449], [1.071, 1.672, 12.632], [2.821, 0.724, 5.941], [2.604, 3.792, 12.181], [9.991, 2.781, 5.781], [6.187, 1.7, 11.867], [9.069, 2.975, 8.25], [5.716, 6.311, 12.823], [6.768, 6.92, 7.501], [9.789, 1.638, 8.808], [0.836, 6.633, 6.76], [2.491, 2.398, 13.033], [7.237, 9.408, 7.255], [4.791, 10.014, 11.172], [10.522, 1.649, 10.212], [0.08, 3.816, 11.512], [3.229, 7.18, 5.687], [1.272, 0.677, 5.427], [8.635, 5.653, 11.906], [7.651, 3.667, 13.324], [6.056, 8.441, 9.541], [4.153, 6.736, 18.149], [0.427, 1.601, 15.665], [9.483, 1.407, 20.124], [10.567, 4.981, 23.705], [2.51, 4.986, 23.744], [8.078, 3.238, 21.936], [0.946, -0.104, 16.582], [1.362, -0.269, 23.325], [4.971, 8.907, 14.921], [10.604, 3.23, 21.748], [2.511, 8.48, 23.745], [6.736, 4.897, 19.874], [5.311, 4.992, 23.686], [0.454, -0.233, 19.733], [3.942, 8.485, 22.21], [10.731, 3.296, 19.678], [5.392, 3.267, 19.591], [6.757, 8.427, 19.886], [5.313, 1.492, 23.688], [4.258, 8.472, 20.111], [10.604, 6.732, 21.748], [5.352, 6.737, 21.728], [3.836, 3.153, 18.275], [3.695, 5.408, 15.843], [9.195, 4.988, 22.232], [9.466, 5.069, 20.109], [9.194, 1.488, 22.232], [1.362, 6.733, 23.327], [8.08, 6.74, 21.937], [6.603, -0.26, 23.32], [5.311, 8.49, 23.684], [3.106, 8.519, 18.358], [1.363, 3.232, 23.327], [2.824, -0.268, 21.927], [5.352, 3.236, 21.732], [6.723, 1.644, 19.557], [9.484, 8.597, 19.968], [4.188, 5.003, 20.029], [6.604, 3.239, 23.32], [7.038, 6.23, 13.812], [1.484, 4.896, 19.447], [7.751, 4.99, 23.749], [6.939, 6.715, 18.101], [2.826, 3.236, 21.93], [10.567, 8.489, 23.704], [8.124, 8.334, 18.418], [2.616, 1.41, 16.77], [2.513, 1.482, 23.744], [4.199, 1.391, 20.034], [6.604, 6.74, 23.317], [1.521, 1.82, 19.523], [1.509, 8.366, 19.768], [5.535, 6.678, 19.632], [2.966, 4.996, 17.913], [9.932, 0.087, 17.988], [3.943, 1.485, 22.213], [7.754, 1.492, 23.754], [8.076, -0.258, 21.938], [8.139, 5.079, 18.414], [7.751, 8.491, 23.75], [3.942, 4.987, 22.212], [5.687, -0.273, 19.58], [2.823, 6.735, 21.925], [9.194, 8.491, 22.231], [9.457, 6.686, 18.112], [1.549, 3.863, 16.871], [1.978, -0.197, 18.425], [5.351, -0.262, 21.731], [10.571, 1.482, 23.701], [10.602, -0.271, 21.745], [10.896, 6.681, 19.539], [8.318, 1.383, 18.336], [7.933, 4.363, 16.233], [4.437, 10.078, 18.104], [9.256, 3.252, 18.3], [7.288, 3.385, 16.703], [6.492, 3.721, 17.721], [7.295, 10.141, 18.12], [3.047, 8.985, 13.626], [0.901, 5.778, 12.892], [0.918, 9.319, 11.699], [7.505, 2.147, 16.508], [0.318, 5.893, 14.026], [4.455, 5.032, 14.886], [3.998, 8.939, 14.295], [2.388, 8.816, 16.379], [1.594, 6.742, 17.722], [0.086, 8.823, 12.34], [5.14, 4.018, 14.792], [7.881, 8.946, 15.122], [10.369, 8.78, 16.102], [8.049, 9.589, 14.186], [0.937, 6.47, 14.922], [1.112, 7.591, 16.257], [3.054, 1.431, 18.544]]}, "run_times": ["melt and quench of 2 cells with the learned potential PET-MAD, 64 runs (167 atoms): 2,160 to 5,905 s each on 4 vCPUs (AMD EPYC, Intel Xeon).", "r²SCAN relaxation, 125 runs (167 atoms): 148 to 845 s each on 16 vCPUs (AMD EPYC, Intel Xeon).", "HSE06 single point, 4 runs (167 atoms): 375 to 515 s each on 16 vCPUs (AMD EPYC)."]}